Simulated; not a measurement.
{"formula": "LiYbNb2O6F", "space_group": "I-4m2", "property": "Bader charges", "method": {"name": "r²SCAN, with Bader's analysis of the density", "program": "our DFT code", "known_error": "In our tests on over 100 crystals, our DFT code's and VASP's mean charges of an element differed by 0.01 e in the median, and by about 0.3 e at most, in perchlorates, where our DFT code's match a calculation with all the electrons."}, "notes": ["Sites are numbered by element in the order of the structure's list, and are given only where an element's atoms differ by 0.05 e or more.", "A Bader charge is not an oxidation state: in a salt it's usually smaller, and in an alloy it also counts how the atoms share the space.", "Our own script averages the atoms' charges, and gives any maximum of the density on a bond between two like atoms of a non-metal or metalloid to those atoms.", "Electrons between the atoms, as in an electride, count as an atom's unless the density has a maximum there.", "The values leave out spin–orbit coupling.", "The remaining notes are on the crystal's structure and ground state.", "r²SCAN binds trivalent Yb too weakly, by about 0.6 eV for each Yb atom beyond its usual error, and divalent YbCl₂ by 0.4, in our tests against measurement. It also puts Yb's filled 4f levels too high, which narrows the gap of a compound of divalent Yb or closes it.", "r²SCAN can give a metal moments that are too large, or that the real one lacks, and can choose the wrong order."], "caution": "The crystal's structure or ground state is in some doubt; see the notes after the results.", "structure": {"cell": {"a": 3.818, "c": 19.876}, "sites": [["Li", "2a", 0, 0, 0], ["Yb", "2c", 0, 0.5, 0.25], ["Nb", "4f", 0, 0.5, 0.6348], ["O", "4e", 0, 0, 0.1624], ["O", "4e", 0, 0, 0.3357], ["O", "4f", 0, 0.5, 0.5456], ["F", "2d", 0, 0.5, 0.75]], "relaxed_in": "r²SCAN", "starting_structure": "a calculated one from the Alexandria database"}, "values": {"mean_charges_e": {"Li": 0.92, "Yb": 1.89, "Nb": 2.77, "O": -1.25, "F": -0.85}, "charges_of_unlike_sites_e": {"O1": -1.3, "O2": -1.29, "O3": -1.16}, "mean_basin_volumes_Å3": {"Li": 3.7, "Yb": 13.4, "Nb": 9.8, "O": 16.2, "F": 10.2}}, "ground_state": {"method": "r²SCAN", "program": "our DFT code", "energy_above_hull_meV_per_atom": 90, "magnetic_order": "ferromagnetic", "kind_of_order_is_decided_in_this_method": false}, "notes_on_the_results": {"notes": ["The remaining notes are on the crystal's structure and ground state.", "The magnetic order is undecided, since the lowest states are too close to rank with confidence.", "With an open 4f shell on Yb, the crystal may really have a gap: in our tests r²SCAN left none in NaYbS₂, to which HSE06 gave 2.2 eV.", "Spin–orbit coupling takes the ground state's largest spin moment from 0.30 to 0.20 μB."]}, "run_times": {"this_property": ["Our DFT code, r²SCAN single point with Bader charges (11 atoms, 675 k-points, spin-polarised): 92 s on 16 vCPUs (Intel Xeon)."]}}